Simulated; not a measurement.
{"formula": "SrBe13", "space_group": "Fm-3c", "property": "surface energy and work function", "of": {"face": "(1 1 1)", "termination": "half a plane of Be, with 3 Be at 0.39 Å beneath it as cut"}, "method": {"name": "r²SCAN on a slab", "program": "dft", "known_error": "In our r²SCAN tests, work functions were 0.2 eV too low on average and up to 0.7 (37 faces of 16 crystals), and five elements' mean surface energies within 21% of measurement; compounds' are untested."}, "notes": ["The surface stress is rough: in our test on one face of a metal, it went from 0.8 to 1.9 N/m with the mesh and the thickness.", "The cut leaves half of one plane on each side, and a face that ends in a whole plane can have very different values.", "The cut breaks 51.1 Be–Be (2.16 to 2.33 Å) and 25.6 Sr–Be (3.08 Å) bonds per nm², for the two new faces together.", "The slab is bare and stoichiometric. A learned potential (PET-OMat) chose its cut and starting positions, from which r²SCAN relaxed it. A reconstruction may have been missed, and no other thickness was tried."], "structure": {"cell": {"a": 10.411}, "sites": [["Sr", "8a", 0.25, 0.25, 0.25], ["Be", "8b", 0, 0, 0], ["Be", "96i", 0, 0.11, 0.1755]], "relaxed_in": "r²SCAN", "starting_structure": "a calculated one from the Materials Project", "slab": {"atoms": 112, "thickness_A": 12.0, "surface_cell": {"a": 7.36, "b": 12.75, "gamma": 90.0}}}, "values": {"surface_energy_J_per_m2": 2.21, "work_function_eV": 3.73, "tensile_surface_stress_averaged_over_directions_N_per_m": 0.4, "outer_atoms_move_out_from_slab_middle_A": {"Be": -0.15}}, "ground_state": {"method": "r²SCAN", "program": "dft", "energy_above_hull_meV_per_atom": 0, "magnetic_order": "none"}, "notes_on_the_results": {"notes": ["Relaxing forms new Be–Be bonds of 2.25 Å in place of severed ones.", "Another cut of this face gives 2.29 J/m², as the mean of its two sides."]}, "run_times": {"this_property": ["The learned potential PET-OMat, first guess at the structure, which DFT may not use (28 atoms): 8 s on 4 vCPUs (AMD EPYC).", "The learned potential PET-OMat, screening and relaxations of candidate slabs, 4 runs: from 79 s (at most 112 atoms, 1 face) to 5.8 min (at most 112 atoms, 4 faces) on 16 vCPUs (AMD EPYC), summing to 16 min.", "r²SCAN relaxation in a fixed cell, 5 runs (cell with vacuum): from 15 s (56 atoms, 25 k-points, 3 steps) to 79 s (112 atoms, 15 k-points, 6 steps) on 16 vCPUs (AMD EPYC), summing to 2.9 min.", "r²SCAN single point, 9 runs: from 20 s (56 atoms, 64 k-points, cell with vacuum) to 99 s (56 atoms, 440 k-points) on 16 vCPUs (AMD EPYC), summing to 6.3 min.", "Together these used 6.7 vCPU-hours.", "These runs were for 5 cuts of its faces together."]}}